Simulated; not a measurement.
{"formula": "CsNaZn2P2", "space_group": "P-3m1", "property": "relaxed structure and formation energy", "method": {"name": "r²SCAN", "program": "dft", "known_error": "On compounds other than oxides and halides in our tests, it missed measured formation enthalpies by 0.06 eV per atom and volumes by 1.6% on average. Its competing phases and elements may have used any of our builds. Put on one zero, their energies agreed within 0.13 meV per atom in nine of ten, but about one magnetic run in fifty ended in another state."}, "notes": ["A learned potential took the relaxation's first steps, and DFT finished it. No distortion of lower symmetry was looked for, except any that an order of spins or orbitals brings, so the crystal may be unstable against one.", "The hull is built from a list of measured and predicted phases of these elements, in the same method. Most of those were relaxed by a learned potential and then loosely by DFT, which in a few left the potential's cell as it was.", "The formation energy is relative to bcc Cs, bcc Na, hcp Zn and black P (measured enthalpies usually start from red P or else from white P, which lies higher).", "Our list of phases has no other structure of this formula, so none was compared."], "structure": {"cell": {"a": 4.053, "c": 10.091}, "sites": [["Cs", "1a", 0, 0, 0], ["Na", "1b", 0, 0, 0.5], ["Zn", "2d", "1/3", "2/3", 0.2945], ["P", "2d", "1/3", "2/3", 0.7117]], "relaxed_in": "r²SCAN", "before_relaxation": {"source": "a calculated one from the Open Quantum Materials Database", "space_group": "P-3m1", "cell": {"a": 4.086, "c": 10.078}, "sites": [["Cs", "1a", 0, 0, 0], ["Na", "1b", 0, 0, 0.5], ["Zn", "2d", "1/3", "2/3", 0.2939], ["P", "2d", "1/3", "2/3", 0.713]]}}, "values": {"formation_energy_eV_per_atom": -0.544, "energy_above_hull_meV_per_atom": 0, "cohesive_energy_eV_per_atom": 2.46, "band_gap_eV": 0.91, "gap_is_direct": false, "least_direct_gap_eV": 1.28, "density_g_per_cm3": 4.03, "volume_Å3_per_atom": 23.92, "magnetic_order": "none", "dimensions_of_bonding": 3, "is_polar": false, "nearest_neighbours_Å": {"Zn–P": 2.34, "Na–Zn": 3.13, "Cs–P": 3.73}, "neighbours": {"Cs": "6 P at 3.73 Å", "Na": "6 Zn at 3.13 Å and 6 P at 3.17 Å [NaP₆ octahedron, angles 80 to 100°]", "Zn": "3 P at 2.34 Å and 3 Na at 3.13 Å [ZnP₃ trigonal plane]", "P": "3 Zn at 2.34 Å, 3 Na at 3.17 Å and 3 Cs at 3.73 Å"}, "shortest_distances_of_other_pairs_Å": {"Cs–Zn": 3.78}, "lowest_mixture_of_other_formulas": [{"formula": "CsZnP", "space_group": "P6_3/mmc", "share_of_atoms": 0.5, "formation_energy_eV_per_atom": -0.535, "structure_is_by_analogy": true}, {"formula": "NaZnP", "space_group": "P6_3/mmc", "share_of_atoms": 0.5, "formation_energy_eV_per_atom": -0.553, "structure_is_by_analogy": true}], "energy_above_that_mixture_meV_per_atom": 0}, "notes_on_the_results": {"notes": ["Through its 6 P, Na shares edges with 6 Na and 6 Zn, and corners with 6 Zn. Through its 3 P, Zn shares edges with 3 Na, and corners with 3 Na and 6 Zn (Zn–P–Zn 120°). That count leaves out Cs.", "The relaxed crystal is itself among the listed phases, one from OQMD.", "No moments survive from a start with parallel spins.", "The band gap is indirect, from Γ to M. The least direct gap lies at Γ.", "At its size, the gap in r²SCAN is typically 20 to 40% too narrow, by our tests, and can be under half the real one."]}, "run_times": {"relaxation_and_ground_state": ["The learned potential PET-MAD, first guess at the structure, which DFT may not use (6 atoms): 11 s on 4 vCPUs (AMD EPYC).", "r²SCAN single point, 3 runs (6 atoms): from 5 s (72 k-points, spin-polarised) to 12 s (400 k-points) on 4 vCPUs (Intel Xeon), summing to 23 s.", "r²SCAN relaxation (6 atoms, 144 k-points, 5 steps): 10 s on 4 vCPUs (Intel Xeon).", "r²SCAN single point with band energies, 2 runs (6 atoms, 192 k-points): 5 s (bands at 25 k-points) and 7 s (bands at 111 k-points) on 4 vCPUs (Intel Xeon).", "Together these used 3.7 vCPU-minutes."]}}